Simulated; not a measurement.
{"formula": "BaYB12", "space_group": "Fm-3m", "property": "optical response and colour of a metal", "method": {"name": "r²SCAN", "program": "dft", "known_error": "In our tests on 21 metals, its reflectance near 633 nm missed the measured one by 4 percentage points in the median, but by 19 to 28 in copper, TiN and AuAl₂, and in an earlier test by 38 in VN."}, "notes": ["The spectrum is that of independent particles, without local fields or spin–orbit coupling. The free electrons' damping isn't calculated, but taken as 0.1 eV. The transitions between bands are smeared by 0.1 eV, and their lifetimes, which would smooth peaks and dips, are left out.", "A reflectance is a flat surface's at normal incidence, and the colour is that of its mirror reflection in daylight. They and ε are means over polarisations. The film is free-standing and has that mean ε, and the sunlight is AM1.5G. The sphere is far smaller than the wavelength, and a value for a range is a mean over photon energy.", "The lowest plasmon is taken as the first energy at which ε₁ rises through zero with an ε₂ under 2, or under 5 if that zero is sharp. The strongest peak of energy loss can lie far higher."], "values": {"unscreened_plasma_energy_of_free_electrons_eV": 4.08, "lowest_plasmon_eV": 1.52, "interband_onset_eV": 0.35, "width_of_clear_window_above_plasmon_eV": 0.55, "reflectance_percent": {"450 nm": 27, "550 nm": 22, "633 nm": 15, "650 nm": 13}, "permittivity_at_633_nm": {"ε1": 4.8, "ε2": 1.1}, "interband_ε2": {"0.5 eV": 25, "0.75 eV": 11, "1 eV": 3.5, "1.25 eV": 1.5, "1.5 eV": 0.89, "2 eV": 0.91, "3 eV": 4.1, "5 eV": 8.8}, "colour_CIELAB": {"L*": 53, "a*": -6, "b*": -10, "C*": 12}, "sunlight_absorbed_by_an_opaque_piece_percent": 60, "daylight_through_a_10_nm_film_percent": 75, "absorption_of_a_small_sphere_in_water_um2_per_um3": {"400 to 700 nm": 5.0, "700 to 1350 nm": 21}, "mean_interband_ε2_from_800_to_2500_nm": 8.5}, "structure": {"cell": {"a": 8.347}, "sites": [["Ba", "4a", 0, 0, 0], ["Y", "4b", 0.5, 0.5, 0.5], ["B", "48g", 0.1008, 0.25, 0.25]], "relaxed_in": "r²SCAN", "starting_structure": "a calculated one from the Alexandria database"}, "ground_state": {"method": "r²SCAN", "program": "dft", "energy_above_hull_meV_per_atom": 9, "magnetic_order": "none"}, "notes_on_the_results": {"notes": ["With the transitions between bands, the lowest plasmon lies at 1.52 eV, where the mean ε₁ rises through zero and ε₂, with the free electrons' part, is 1.3.", "Up to 8 eV, the mean ε₂ of the transitions between bands has local peaks of 32 at 0.6 eV, 10 at 3.9 eV and 7.6 at 7.4 eV. It first reaches 1 at 0.35 eV. It stays under 1 from the plasmon up to 2.08 eV, which is a clear window of 0.55 eV.", "Between 0.5 and 5 eV, a small sphere of it in water absorbs with its most prominent peak at 1.34 eV, where its cross-section for each volume is 74 μm² per μm³ and ε is −3.2 + 1.9i. The sphere's plasmon needs ε₁ near −3.5 and a small ε₂.", "The remaining notes are on the crystal's structure and ground state.", "The crystal lies 9 meV per atom above another structure of this formula, one built by analogy with a form of BaLaB₁₂, in space group P4/mmm."]}, "run_times": {"this_property": ["r²SCAN single point with independent-particle optics (14 atoms, 432 k-points, 88 bands, k·p interpolation between the k-points): 20 s on 4 vCPUs (Intel Xeon)."]}}